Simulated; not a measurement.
{"formula": "CaSnS2", "space_group": "P2_1/m", "property": "lattice thermal conductivity", "of": {"temperature_K": 600}, "method": {"name": "the phonons' Boltzmann equation with three-phonon, four-phonon and isotope scattering, and wave-like tunnelling between branches, on forces from r²SCAN+rVV10", "program": "The DFT code, phono3py 4.13 and FourPhonon 1.3, with our own scripts for the force constants", "known_error": "In our tests near 300 K, some in PBEsol, crystals that were too anharmonic for this method or had imaginary modes came out at 0.3 to 4 times the measured value."}, "notes": ["The crystal is taken as perfectly ordered, and any mixing of its elements on one kind of site, as in a solid solution, would usually lower the conductivity, and greatly if their masses differ widely.", "An element's sites are numbered in the order in which the structure lists them.", "Wavevectors q are in the reciprocal axes of the conventional cell.", "The values leave out spin–orbit coupling."], "caution": "Some of these results are doubtful; see the notes after them.", "structure": {"cell": {"a": 4.143, "b": 4.018, "c": 11.428, "beta": 95.87}, "sites": [["Ca", "2e", 0.2125, 0.25, 0.3777], ["Sn", "2e", 0.3073, 0.25, 0.8788], ["S", "2e", 0.1053, 0.25, 0.1388], ["S", "2e", 0.2886, 0.25, 0.6279]], "relaxed_in": "r²SCAN+rVV10", "starting_structure": "a calculated one from the Open Quantum Materials Database"}, "values": {"conductivity_W_per_m_K": null}, "ground_state": {"method": "r²SCAN+rVV10", "program": "dft", "energy_above_hull_meV_per_atom": 51, "magnetic_order": "none"}, "notes_on_the_results": {"notes": ["The conductivity isn't settled, since in displacements as large as thermal motion's at 600 K the cubic forces are 31.4% of the harmonic ones, and we trust force constants of the lattice at rest only up to 30%. The fitted force constants give no imaginary phonon.", "Its phonons' widths are on average 11.6% of their frequencies, where we trust this perturbation theory only up to 8%. Without four-phonon scattering, whose calculated rates are unsure once they are so high, the mean width would be 6.6%. Much of the heat would pass by tunnelling between modes, which this method overestimates in a crystal of weakly bound layers, chains or molecules. The solution itself came to 1.09 W/(m K), as a mean over directions. That and the figures below may be far off, and count as no values. In our tests, crystals that were too anharmonic mostly came out at 0.4 to 0.9 times their measured conductivities, but CuI at 4 times. The force constants were fitted to the forces in 178 randomly displaced supercells, with Born charges found by perturbation theory with r²SCAN.", "By direction, the solution came to 1.14 W/(m K) along a, 1.40 along b and 0.74 along c. The lowest isn't settled, since much of it is tunnelling between modes, which this method overestimates across weakly bound layers or chains.", "The heat capacity is 1.72 MJ/(m³ K). In displacements as large as classical thermal motion's, the cubic forces are 31% of the harmonic ones. The strongest bonds set that figure, which says little of a loosely held atom. Over all the modes, most of which carry little heat, the phonons' widths are on average 11.6% of their frequencies, and would be 6.6% without four-phonon scattering. Four-phonon collisions make 26% of the scattering of those that carry the heat.", "Half of the heat is carried by phonons below 85 cm⁻¹, and nine tenths below 214, in a spectrum that reaches 336. Half is carried by free paths of over 2.4 nm, in modes that hold 5.0% of the heat capacity. Half is carried by phonons that are faster than 2.1 km/s, and half by those that live longer than 1.3 ps. These medians follow whichever modes still carry the heat, so more scattering can raise them.", "By frequency, in steps of 25 cm⁻¹ from zero, the shares of the heat are 19, 14, 10, 11, 10, 9, 5, 6, 7 and 3%, with 5% above 250. By branch, counted from the lowest at each wavevector, the first 6 carry 13, 12, 13, 5, 5 and 4%, and the other 18 together 48%.", "These are the 8 modes with the largest shares of the heat on this mesh of 1,275 wavevectors, each with its number of equivalent wavevectors, its frequency, speed and lifetime, and their joint share: branch 2 at q = (0, 0, 1/5), ×2, 15 cm⁻¹, 2.4 km/s, 36 ps, 1.8%; branch 1 at q = (0, 0, 1/5), ×2, 14 cm⁻¹, 2.4 km/s, 36 ps, 1.8%; branch 1 at q = (1/15, 0, 0), ×2, 12 cm⁻¹, 2.3 km/s, 42 ps, 1.8%; branch 3 at q = (0, 1/17, 1/5), ×4, 34 cm⁻¹, 4.0 km/s, 7.8 ps, 1.8%; branch 3 at q = (0, 0, 1/5), ×2, 28 cm⁻¹, 4.4 km/s, 9.2 ps, 1.6%; branch 1 at q = (0, 1/17, 0), ×2, 10 cm⁻¹, 2.2 km/s, 47 ps, 1.5%; branch 3 at q = (0, 1/17, 0), ×2, 24 cm⁻¹, 4.7 km/s, 8.9 ps, 1.3%; branch 1 at q = (1/15, 1/17, 0), ×4, 16 cm⁻¹, 2.1 km/s, 22 ps, 1.3%. The modes nearest Γ also stand for the longer waves that the mesh misses, so their shares, and those of the lowest frequencies, depend on the mesh. The four-phonon rates are sampled at random, so the lifetime and share of a mode that is scattered mostly that way can be far off.", "It would be 36% higher without four-phonon scattering, the same with one isotope of each element, and the same by relaxation times, which treat every collision as resisting the flow. Tunnelling between modes gives 26% of it, or 0.28 W/(m K), which is left out of the shares of the heat above. Our own correction for the longest sound waves, which phono3py's mesh samples poorly, gives 7% of the conductivity. In grains of 100 nm, whose walls scatter every phonon, it is 1.00 W/(m K), or 92% as much. That includes 0.28 W/(m K) of tunnelling, which was calculated again with the walls' scattering added to the modes' widths. Of the heat in those grains, tunnelling aside, half is carried below 99 cm⁻¹ and nine tenths below 217, and the lowest three branches carry 31%. Tunnelling isn't calculated again for the mean values without four-phonon scattering and with one isotope of each element, but is held at 0.28 W/(m K).", "By the fitted force constants, the lowest optical mode at Γ is 48 cm⁻¹, moving the atoms mostly along b, with 81% of its kinetic energy on Sn and 17% on S (14% on S1); and the lowest mode of the waves that double the cell, at q = (0, 0, 1/2), is 32 cm⁻¹, moving the atoms mostly along b, with 49% of its kinetic energy on Sn, 28% on S (17% on S2 and 10% on S1) and 23% on Ca. Under 40 cm⁻¹ the fit can be off by tens of cm⁻¹, and can hide a weak instability. A mode can be low because its atoms are heavy, so these shares needn't show which atom is held most loosely.", "At 600 K its phonons are strongly damped. Heat then also shifts their frequencies, which is left out, and can change the value by a third or more.", "A separate calculation of its harmonic spectrum, by frozen waves, found no imaginary mode at its own wavevectors.", "The remaining notes are on the crystal's structure and ground state.", "Another structure of this formula, one built by analogy with a form of BaSnS₂, in space group P2_1/c, lies 9 meV per atom below the crystal.", "At its size, the gap in r²SCAN+rVV10 is typically 20 to 40% too narrow, by our tests, and can be under half the real one."]}, "run_times": {"this_property": ["Drawing of randomly displaced supercells: 1 s on 4 vCPUs (AMD EPYC).", "r²SCAN+rVV10 single point, 180 runs: from 6 s (24 atoms, 24 k-points) to 22 s (40 atoms, 24 k-points) on 16 vCPUs, summing to 37 min.", "r²SCAN+rVV10 single point, 2 runs (24 atoms, 12 k-points): 16 s each on 4 vCPUs (AMD EPYC).", "r²SCAN DFPT permittivity and Born charges with their ground state (8 atoms, 196 k-points, further k-points of its own for the field's response): 36 s on 16 vCPUs (AMD EPYC).", "phono3py and FourPhonon, phonon Boltzmann transport with three-phonon scattering and randomly sampled four-phonon processes, after a fit of force constants to given forces (8 atoms, 1,275 three-phonon q-points): 3.6 min on 16 vCPUs (AMD EPYC).", "Together these used 11 vCPU-hours."]}}